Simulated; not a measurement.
{"formula": "Sr2Bi2O5", "space_group": "Ima2", "property": "piezoelectric response", "method": {"name": "r²SCAN, from the Berry phases and stresses of strained cells, the Born charges and the vibrations at Γ, at 0 K", "program": "dft", "known_error": "In our tests of r²SCAN on three crystals like wurtzite, d₃₃ was 2 to 20% from the measured one, and a soft crystal's coefficients, or those whose electrons' and atoms' parts largely cancel, can be much further off."}, "notes": ["The values leave out spin–orbit coupling.", "The remaining notes are on the crystal's structure and ground state.", "With spin–orbit coupling a gap in r²SCAN is usually too narrow, so it needn't be nearer the real one than the gap without."], "caution": "Some of these results are doubtful; see the notes after them.", "values": {"largest_longitudinal_e_C_per_m2": null, "largest_longitudinal_d_pC_per_N": null, "largest_shear_d_pC_per_N": null, "size_of_hydrostatic_d_pC_per_N": null, "largest_longitudinal_g_mV_m_per_N": null, "largest_thickness_coupling_k2_percent": null, "largest_shear_thickness_coupling_k2_percent": null, "largest_clamped_film_e31f_C_per_m2": null, "largest_harvesting_figure_GPa": null, "e_C_per_m2": null, "d_pC_per_N": null}, "structure": {"cell": {"a": 15.73, "b": 6.331, "c": 6.457}, "sites": [["Sr", "8c", 0.1205, 0.0137, 0], ["Bi", "4a", 0, 0, 0.4674], ["Bi", "4b", 0.25, 0.5129, 0.0379], ["O", "4b", 0.25, 0.2064, 0.9247], ["O", "8c", 0.0456, 0.2093, 0.7039], ["O", "8c", 0.146, 0.6363, 0.8644]], "relaxed_in": "r²SCAN", "starting_structure": "a calculated one from the Alexandria database"}, "ground_state": {"method": "r²SCAN", "program": "dft", "energy_above_hull_meV_per_atom": 121, "magnetic_order": "none"}, "notes_on_the_results": {"notes": ["No reliable coefficients were found. A vibration at Γ is imaginary, at 100i cm⁻¹, so in r²SCAN the crystal would distort, unless zero-point motion or heat holds it. The response to a strain is given only at a minimum. That vibration's kinetic energy is 84% O and 16% Bi. Moving the atoms along the vibration at 100i cm⁻¹ would lower the space group to Cc.", "The remaining notes are on the crystal's structure and ground state.", "The crystal lies 121 meV per atom above another structure of this formula, one from the Materials Project in space group Pnma.", "Without spin–orbit coupling, a wide gap in r²SCAN of an oxide of Bi is typically within about 10% of the measured edge of absorption."]}, "run_times": {"this_property": ["r²SCAN DFPT Γ-point phonons, permittivity and Born charges with their ground state (18 atoms, 72 k-points, further k-points of its own for the field's response): 3.2 min on 16 vCPUs (Intel Xeon)."]}}